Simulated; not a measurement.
{"material": "amorphous Si₇₁Mg₂₉ oxide", "family": "silicate glasses and oxynitrides", "design": {"base": "Si", "second": "Mg", "second_percent": 29, "third": null, "third_percent": 0, "fourth": null, "fourth_percent": 0, "nitrogen": 0}, "nominal_atomic_percent": {"Mg": 10.7, "O": 63.1, "Si": 26.2}, "method": "One cell of this glass, which learned potentials quenched from the melt and DFT then relaxed. One cell's values scatter about the glass's. Springs kept the hot anions from pairing. So fast a quench leaves more disorder than a real glass has, and the composition may really crystallise or unmix. VASP then calculated the cells in r²SCAN+rVV10 at one k-point, without spin. A cell counts as relaxed if no force is over 0.15 eV/Å. A learned potential proposes how the ions follow a strain or a field, and directions in which it slides are pinned. That can leave one cell's modulus a fifth too high. The moduli are Voigt's averages, an upper bound. Neighbours are counted within 1.32 times the cation's usual distance to its three nearest anions, and their means are over the cations. The mean bond length averages each kind of bond's median. The formation energy is from the elements' crystals and molecules, whose runs had their own cutoff and k-meshes, with no correction. The electrons' responses are plain r²SCAN's. The spectrum is of independent electrons on a finer mesh, with the empty bands raised by HSE06's shift. Tauc's line is fitted where α is 30,000 to 200,000 per cm, and no gap is given where it ends well below the cells' lowest transitions. The index is at 633 nm, from ε∞ in a finite field, with that spectrum's dispersion.", "check_against_measurements": {"summary": "Against measurements on dense films and bulk glasses of oxides and oxynitrides, this method's mean error, and its root-mean-square error in a change, were: density 1% low and 5% (45 cases); Young's modulus 18% low and 21% (29 cases); index 1% high and 3% (34 cases); dielectric constant κ 3% low and 37% (76 cases); Tauc gap 13% low and 23% (31 cases, and 1 with no value). Over amorphous materials of all sorts, they were 1% high and 2% for 50 bond lengths, and 1% high and 13% for 53 coordination numbers. No formation energy or thermal conductivity was compared.", "properties": {"density": {"bar": "met", "least_change_taken_as_resolved": "12%"}, "Young's modulus": {"bar": "missed, with an error in a change of 21% (23% among films), against a bar of 11% and 64% for predicting no change", "least_change_taken_as_resolved": "26%"}, "refractive index": {"bar": "missed, with an error in a change of 4.1% among films, against a bar of 3.5% and 19% for predicting no change", "least_change_taken_as_resolved": "7%"}, "dielectric constant κ": {"bar": "missed, with an error in a change of 37% (45% among films), against a bar of 15% and 90% for predicting no change", "least_change_taken_as_resolved": "57%"}, "Tauc gap": {"bar": "missed, with an error in a change of 23%, against a bar of 9% and 39% for predicting no change", "least_change_taken_as_resolved": "26%"}, "mean bond length": {"bar": "missed, with an error in a change of 2.7% among films, against a bar of 2% and 22% for predicting no change", "least_change_taken_as_resolved": "4%"}, "mean coordination number": {"bar": "missed, with an error in a change of 13% (15% among films), against a bar of 10% and 69% for predicting no change", "least_change_taken_as_resolved": "17%"}}}, "atoms_in_the_cell": {"Mg": 10, "O": 62, "Si": 26}, "density_g_per_cm3": 2.56, "youngs_modulus_gpa": 82.063, "mean_coordination": 4.167, "mean_bond_length_angstrom": 1.74, "formation_energy_ev_per_atom": -2.971, "static_dielectric_constant": 5.406, "refractive_index": 1.544, "tauc_gap_ev": 6.353, "bulk_modulus_gpa": 57.528, "shear_modulus_gpa": 32.506, "electronic_dielectric_constant": 2.354, "hse06_gap_between_levels_at_gamma_ev": 5.318, "failures": [], "structure_from_the_learned_potential": {"cubic_cell_side_angstrom": 10.88, "positions_angstrom": {"Mg": [[2.756, 5.783, 3.592], [4.518, 0.873, 7.544], [5.426, 4.951, 4.092], [8.225, 4.483, 1.228], [6.8, 9.56, 7.918], [8.572, 6.4, 3.502], [8.084, 0.552, 1.38], [6.523, 3.367, 6.122], [7.11, 2.485, 10.307], [9.027, 8.884, 5.177]], "O": [[9.492, 8.086, 3.415], [1.322, 5.738, 2.01], [8.487, 7.874, 1.029], [1.94, 3.345, 6.275], [7.35, 2.699, 1.462], [1.529, 9.925, 4.011], [8.662, 9.288, 7.244], [5.467, 4.794, 0.612], [6.626, 3.404, 4.108], [6.25, 5.322, 5.84], [2.373, 7.464, 4.227], [7.04, 5.648, 2.446], [0.344, 9.836, 7.244], [5.817, 5.619, 9.151], [4.482, 5.98, 2.723], [9.393, 10.21, 1.744], [1.605, 6.165, 8.276], [8.158, 5.991, 8.304], [9.701, 1.41, 8.082], [5.859, 7.442, 0.932], [5.874, 0.081, 9.091], [6.913, 9.982, 4.741], [4.656, 2.705, 6.552], [1.374, 1.616, 4.401], [9.354, 10.776, 4.715], [5.47, 3.014, 9.532], [6.681, 9.906, 0.529], [7.819, 1.58, 5.947], [2.685, 0.403, 7.696], [0.247, 6.168, 10.567], [8.158, 7.045, 5.325], [2.556, 8.971, 6.358], [5.635, 7.796, 5.053], [2.482, 7.486, 0.247], [3.846, 7.261, 8.865], [0.773, 0.795, 2.003], [8.303, 4.087, 10.133], [8.279, 3.485, 7.464], [9.912, 10.079, 9.483], [0.276, 1.462, 10.369], [10.337, 4.848, 8.505], [9.63, 5.055, 2.48], [5.374, 10.126, 6.677], [3.696, 5.128, 7.145], [10.328, 7.629, 8.508], [2.621, 2.223, 0.782], [10.278, 2.736, 5.803], [3.669, 4.375, 4.663], [4.086, 9.644, 4.379], [4.847, 0.806, 0.565], [8.504, 1.176, 10.433], [3.437, 4.809, 9.716], [2.028, 9.106, 9.028], [3.2, 0.603, 2.725], [4.252, 9.317, 10.459], [0.309, 3.309, 1.386], [0.791, 4.129, 3.959], [7.085, 8.061, 9.645], [7.259, 1.061, 3.268], [6.408, 7.55, 7.369], [0.234, 8.168, 1.38], [4.91, 2.484, 2.425]], "Si": [[2.623, 8.917, 4.73], [1.683, 0.468, 3.311], [6.814, 6.747, 8.703], [9.842, 0.814, 9.628], [7.093, 8.317, 0.395], [9.676, 8.693, 1.945], [0.164, 6.254, 8.945], [3.131, 8.317, 9.873], [0.999, 1.922, 0.867], [0.255, 4.523, 2.454], [6.671, 6.86, 5.882], [10.022, 9.189, 8.114], [8.766, 4.553, 8.671], [5.355, 10.478, 10.522], [5.65, 6.02, 1.67], [7.892, 0.422, 4.672], [6.49, 2.474, 2.832], [5.006, 4.456, 9.969], [0.88, 2.94, 5.133], [3.859, 1.545, 1.613], [3.156, 5.832, 8.47], [3.514, 3.827, 6.165], [5.425, 9.418, 5.232], [1.083, 6.935, 0.845], [1.962, 9.888, 7.559], [9.14, 2.196, 6.804]]}}, "structure_relaxed_by_dft": {"cubic_cell_side_angstrom": 10.842, "positions_angstrom": {"Mg": [[2.726, 5.741, 3.591], [4.492, 0.871, 7.51], [5.413, 4.958, 4.09], [8.186, 4.483, 1.227], [6.766, 9.54, 7.872], [8.546, 6.396, 3.493], [8.058, 0.568, 1.376], [6.505, 3.351, 6.113], [7.082, 2.491, 10.27], [9.131, 8.833, 5.19]], "O": [[9.518, 8.055, 3.414], [1.323, 5.719, 1.998], [8.464, 7.84, 1.054], [1.927, 3.342, 6.277], [7.33, 2.702, 1.458], [1.491, 9.883, 4.005], [8.62, 9.262, 7.224], [5.435, 4.774, 0.625], [6.617, 3.405, 4.11], [6.25, 5.301, 5.841], [2.274, 7.402, 4.234], [6.997, 5.637, 2.462], [0.324, 9.79, 7.204], [5.795, 5.617, 9.141], [4.436, 5.976, 2.72], [9.368, 10.19, 1.74], [1.6, 6.154, 8.208], [8.121, 5.964, 8.244], [9.683, 1.38, 8.046], [5.835, 7.422, 0.924], [5.864, 0.094, 9.044], [6.841, 9.956, 4.692], [4.643, 2.675, 6.525], [1.384, 1.613, 4.395], [9.325, 10.72, 4.708], [5.443, 3.007, 9.487], [6.67, 9.884, 0.53], [7.78, 1.549, 5.932], [2.658, 0.412, 7.651], [0.265, 6.136, 10.519], [8.158, 7.04, 5.32], [2.535, 8.916, 6.347], [5.621, 7.745, 5.017], [2.503, 7.456, 0.248], [3.839, 7.257, 8.811], [0.767, 0.792, 1.994], [8.269, 4.092, 10.106], [8.24, 3.446, 7.451], [9.886, 10.03, 9.473], [0.287, 1.46, 10.32], [10.305, 4.815, 8.459], [9.589, 5.051, 2.474], [5.322, 10.075, 6.643], [3.714, 5.104, 7.118], [10.277, 7.591, 8.475], [2.621, 2.22, 0.777], [10.229, 2.733, 5.773], [3.661, 4.346, 4.642], [4.036, 9.559, 4.342], [4.855, 0.824, 0.565], [8.468, 1.179, 10.391], [3.409, 4.813, 9.686], [2.007, 9.087, 9.007], [3.192, 0.584, 2.714], [4.246, 9.303, 10.418], [0.305, 3.302, 1.382], [0.796, 4.122, 3.947], [7.086, 8.04, 9.615], [7.251, 1.063, 3.252], [6.375, 7.542, 7.343], [0.254, 8.156, 1.351], [4.894, 2.482, 2.439]], "Si": [[2.573, 8.856, 4.716], [1.673, 0.461, 3.304], [6.791, 6.733, 8.669], [9.81, 0.806, 9.598], [7.08, 8.294, 0.399], [9.668, 8.675, 1.943], [0.168, 6.221, 8.898], [3.127, 8.299, 9.836], [1.0, 1.919, 0.858], [0.25, 4.515, 2.447], [6.668, 6.841, 5.869], [9.975, 9.151, 8.099], [8.733, 4.532, 8.634], [5.351, 10.458, 10.482], [5.609, 6.009, 1.672], [7.857, 0.395, 4.653], [6.477, 2.476, 2.835], [4.976, 4.446, 9.939], [0.877, 2.935, 5.125], [3.854, 1.543, 1.615], [3.15, 5.824, 8.423], [3.506, 3.801, 6.147], [5.38, 9.364, 5.196], [1.096, 6.911, 0.833], [1.94, 9.855, 7.53], [9.105, 2.165, 6.777]]}}, "run_times": ["melt and quench on the learned potential PET-MAD-S 1.6 (with VASP's single points, to correct its pressure), 6 runs (98 to 100 atoms): 6,763 to 7,329 s each on 4 vCPUs (AMD EPYC).", "r²SCAN+rVV10 relaxation in VASP, 6 runs (98 to 100 atoms): 259 to 435 s each on 16 vCPUs (AMD EPYC).", "r²SCAN response to a field in VASP, 4 runs (98 to 100 atoms): 782 to 1,646 s each on 16 vCPUs (AMD EPYC, Intel Xeon).", "r²SCAN+rVV10 force constants in VASP, 4 runs (98 to 100 atoms): 398 to 797 s each on 16 vCPUs (AMD EPYC, Intel Xeon).", "r²SCAN+rVV10 elastic constants in VASP, 6 runs (98 to 100 atoms): 650 to 932 s each on 16 vCPUs (AMD EPYC, Intel Xeon).", "HSE06 levels in VASP, 4 runs (98 to 100 atoms): 99 to 180 s each on 16 vCPUs (AMD EPYC, Intel Xeon).", "r²SCAN optical spectrum in VASP, 4 runs (98 to 100 atoms): 360 to 503 s each on 16 vCPUs (AMD EPYC).", "r²SCAN response to a field in VASP (again, by damped steps, as the Born charges had missed their sum rule) (100 atoms): 1,748 s on 16 vCPUs (AMD EPYC)."]}